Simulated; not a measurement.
{"formula": "Ba3Sr2As3", "space_group": "P6_3/mcm", "property": "effective masses", "method": {"name": "r²SCAN+rVV10 without spin–orbit coupling or phonons, as the bare bands' conductivity masses, averaged over each edge's carriers at 300 K", "program": "The DFT code and BoltzTraP2 26.3.1", "known_error": "We have no test on magnets, whose masses depend strongly on the functional."}, "notes": ["A carrier's mass is the harmonic mean over directions.", "The distance to the next band is the least at one k-point, among the states within 0.1 eV of the edge.", "The masses are averaged over magnetic domains.", "The moments are held in their order, which a real crystal may have lost at 300 K. Another order, even of nearly the same energy, can halve or double a heavy mass.", "The remaining notes are on the crystal's structure and ground state.", "r²SCAN+rVV10 can choose the wrong magnetic order, or give one to a crystal that really has none."], "structure": {"cell": {"a": 9.305, "c": 7.336}, "sites": [["Ba", "6g", 0.2563, 0, 0.25], ["Sr", "4d", "1/3", "2/3", 0], ["As", "6g", 0.605, 0, 0.25]], "relaxed_in": "r²SCAN+rVV10", "starting_structure": "a calculated one, made by putting other elements into a structure from the Materials Project or the Crystallography Open Database and relaxing it with the learned potential PET-OMat"}, "values": {"electron_mass_mₑ": 0.41, "electron_masses_by_direction_mₑ": {"in the ab plane": 0.53, "along c": 0.28}, "electron_density_of_states_mass_mₑ": 0.55, "effective_density_of_conduction_states_at_300_K_per_cm3": 1e+19, "distance_to_the_next_conduction_band_of_its_spin_eV": 0.0, "hole_mass_mₑ": 1.6, "hole_masses_by_direction_mₑ": {"in the ab plane": 1.4, "along c": 2.8}, "hole_density_of_states_mass_mₑ": 2.7, "effective_density_of_valence_states_at_300_K_per_cm3": 1.1e+20, "distance_to_the_next_valence_band_of_its_spin_eV": 0.0}, "ground_state": {"method": "r²SCAN+rVV10", "program": "dft", "energy_above_hull_meV_per_atom": 17, "magnetic_order": "antiferromagnetic"}, "notes_on_the_results": {"notes": ["The magnetic cell is twice as large as the crystal's primitive cell. That folds the bands, so the next band can be the same one, brought from another wavevector.", "The remaining notes are on the crystal's structure and ground state.", "Each spin is spread over several atoms or lies between them. The spin density's absolute value adds up to 0.95 μB per formula unit, and the moments within atomic spheres, without their signs, to 0.20. The state that counts as parallel spins has a net moment of 1.00 μB per formula unit."]}, "run_times": {"this_property": ["r²SCAN+rVV10 single point with band energies, 6 runs (32 atoms, 40 k-points, spin-polarised): from 82 s (bands at 16 k-points) to 10 min (bands at 244 k-points) on 16 vCPUs (Intel Xeon), summing to 31 min.", "BoltzTraP2, band interpolation and Boltzmann transport (32 atoms, 16 bands, 529 irreducible k-points): 9 s on 4 vCPUs (AMD EPYC).", "Together these used 8.2 vCPU-hours."]}}